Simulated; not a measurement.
{"film": "amorphous In–Ga–Zn oxide (In:Ga:Zn = 1:3:2)", "defect": "an oxygen vacancy", "method": "Plane-wave PAW DFT in VASP 6.6.1, with the potentials In_d, Ga_d_GW, Zn, O and H, at 450 eV, in a periodic amorphous cell of about 72 metal atoms, made self-consistent at the one k-point (¼, ¼, ¼). Each run begins with a rough one in PBEsol, which in a charged cell gives a BRMIX warning, as it starts from neutral atoms. Every run is a single point at a structure that r²SCAN relaxed in our DFT code, in a cell that a learned potential had quenched. A defect's structure is a minimum from a search about one site. It needn't be the lowest there, nor its charge the stable one. The cell has one defect for about 100 O, and a uniform background cancels any charge. Its O are matched to the perfect film's by the least movement, which also names any vacant site, and a distance from the defect is from the nearest of that site and its H. r²SCAN and LAK are meta-GGAs, and HSE06 is a screened hybrid. A quadrupole coupling, as NMR sees it, is C_Q = eQV_zz/h, where V_zz is the largest principal value in size of the electric field gradient at the nucleus, with the atoms at rest and no spin. η is that tensor's asymmetry, from 0 to 1, and near 1 the sign of C_Q means little. Q is 2.85783 for ²H, −25.58 for ¹⁷O, 772 for ¹¹⁵In, 107 for ⁷¹Ga and 122 for ⁶⁷Zn, in mb (Pyykkö, Mol. Phys. 116, 1328, 2018), the last good to 8%. The cores are frozen, so their polarisation is left out. The atoms described are any H, any hydroxyl's O, the nearest metal to any H on metal and, where electrons are trapped, the nearby metal or pair of metals whose spheres gain most s electrons in r²SCAN. Beside an H, those must also match the metals that hold the electrons in our DFT code. If that leaves no O or no metal, the most changed one is added, which is that within 4 Å whose 1s level the defect moves most, up or down. In, Ga and Zn count as bonded to O within 2.65, 2.35 and 2.5 Å, and to H within 2.45, 2.2 and 2.25, and H to O within 1.3.", "film's_making": "The film is modelled by 8 cubic, periodic and stoichiometric cells of 168 atoms, with no surface and no hydrogen of their own. A learned potential cooled each from a melt, at 10 K/ps from 1,900 to 700 K, at no pressure. r²SCAN relaxed the cells to zero pressure, though a cube keeps a shear stress of about 1 GPa, and aged them: it put a vacancy (neutral, and +2) or a proton at each O, or a hydride beside each metal atom, relaxed, undid that and relaxed again, and kept any form that was over 0.04 eV lower with no O–O or metal–metal bond. A wider search can still find lower ones. A sputtered or ALD film isn't made so, and its structure may differ.", "known_errors": "Against PySCF's r²SCAN with all electrons in 11 small molecules, the gradients at In, Ga and Zn were on average 10 to 12% too small with the usual potentials, and 2 to 4% with semicore ones, which free the next s and p shells. With either they were about 4% too small at O, and 3% too large at H. In four cells of amorphous InGaZnO₄, semicore potentials raised In's by 10%, Ga's by 9% and Zn's by 4%. No value here is corrected for that. In five defects' cells with the usual potentials, a cutoff of 600 eV or four k-points moved an element's in r²SCAN by under 1% on average. No larger cell was tried, and no second code has repeated a film.", "lab_check": "Against seven measured couplings of Zn, Ga and O in crystalline oxides and hydroxides, r²SCAN's median miss was 20%, which misses our bar of 15%, LAK's 20% and HSE06's 18%. r²SCAN's were 20 to 26% too small at three Ga, 43% at the one Zn, and up to 17% too large at three O. With semicore potentials, which we tried afterwards, its median miss was 18%. We found none at In or H, or in a film.", "series": "Quadrupole couplings: oxygen vacancies in amorphous In–Ga–Zn oxide (In:Ga:Zn = 1:3:2)", "cell": {"name": "cell 4, site 130", "atoms_with_no_defect": "In12 Ga36 Zn24 O96", "side_Å": 12.92, "film's_density_g/cm³": 5.48}, "charge": "0", "metals_about_the_vacant_site_in_the_perfect_film": "InGaZn", "atoms_within_4_Å_of_the_defect_or_described_below,_by_their_numbers_in_this_cell,_xyz_in_Å": "the vacant site: 0.00 0.00 0.00; Ga 40: 0.67 -0.76 -1.02; Zn 70: 0.25 1.60 -0.26; O 110: -0.71 -2.07 -0.73; In 9: -1.30 -1.62 1.23; O 74: 2.20 -1.82 -0.33; O 140: 0.78 -2.20 1.78; O 100: -1.48 2.56 0.40; Ga 22: 2.44 -1.07 1.56; O 85: 0.90 -0.48 -2.93; O 105: -2.20 -0.08 2.25; O 135: 1.12 2.73 1.13; O 130: 0.25 2.45 -2.25; In 3: -0.78 0.93 -3.20; O 145: 3.28 0.47 0.96; O 147: 1.81 -0.01 3.04; Zn 68: -2.75 1.59 1.57; O 157: -2.09 -0.66 -2.94; O 131: 2.87 2.48 -1.09; In 7: 2.41 1.93 2.54", "nuclei": [{"nucleus": "¹⁷O of atom 110", "is": "the most changed O within 4 Å", "neighbours_(and_how_many_O_each_metal_has)": "Ga at 1.87 Å (4 O), Ga at 1.92 Å (3 O), In at 2.09 Å (5 O)", "from_the_defect_Å": 2.3, "in_the_perfect_film": "Ga at 1.84 Å (4 O), Ga at 1.86 Å (4 O), In at 2.16 Å (6 O)", "moved_from_there_Å": 0.31, "in_the_perfect_film_in_r²SCAN": {"C_Q_MHz": 5.43, "η": 0.18}, "C_Q_MHz": {"r²SCAN": 6.15, "LAK": 5.78, "HSE06": 6.31}, "η": {"r²SCAN": 0.19, "LAK": 0.18, "HSE06": 0.2}}, {"nucleus": "⁷¹Ga of atom 40", "is": "a metal with a share of the trapped electrons", "neighbours": "O at 1.92, 1.93 and 1.99 Å; nearest metal Zn at 2.52 Å", "from_the_defect_Å": 1.44, "in_the_perfect_film": "O at 1.83, 1.86, 1.86 and 1.91 Å; nearest metal In at 2.99 Å", "moved_from_there_Å": 0.5, "s_electrons_gained_in_r²SCAN": 0.12, "in_the_perfect_film_in_r²SCAN": {"C_Q_MHz": -9.2, "η": 0.82}, "C_Q_MHz": {"r²SCAN": -15.6, "LAK": -17.1, "HSE06": -16.4}, "η": {"r²SCAN": 0.92, "LAK": 0.83, "HSE06": 0.89}}, {"nucleus": "⁶⁷Zn of atom 70", "is": "a metal with a share of the trapped electrons", "neighbours": "O at 1.99, 2.08 and 2.16 Å; nearest metal Ga at 2.52 Å", "from_the_defect_Å": 1.64, "in_the_perfect_film": "O at 1.90, 1.97, 2.02 and 2.07 Å; nearest metal In at 2.89 Å", "moved_from_there_Å": 0.27, "s_electrons_gained_in_r²SCAN": 0.06, "in_the_perfect_film_in_r²SCAN": {"C_Q_MHz": 18.6, "η": 0.54}, "C_Q_MHz": {"r²SCAN": -19.7, "LAK": -20.6, "HSE06": -20.9}, "η": {"r²SCAN": 0.56, "LAK": 0.55, "HSE06": 0.54}}], "other_atoms_within_4_Å": {"columns": "the atom (and its neighbours), its distance from the defect in Å, C_Q in MHz in the perfect film in r²SCAN, the same here in r²SCAN, LAK and HSE06, and η here in r²SCAN", "rows": ["In 9 (5 O, was 6 O) 2.42 -221 -252 -248 -267 0.81", "O 74 (Ga3Zn) 2.87 3.56 3.77 3.64 3.85 0.27", "O 140 (InGa2Zn) 2.93 -2.98 3.11 2.97 3.23 0.69", "O 100 (InZn3) 2.99 -2.39 -1.92 -1.81 -2.07 0.82", "Ga 22 (5 O) 3.09 -16.9 -12.3 -12.5 -12.8 0.62", "O 85 (InGa2) 3.10 5.68 5.19 4.91 5.38 0.68", "O 105 (InGaZn) 3.14 5.12 5.56 5.09 5.80 0.28", "O 135 (In3Zn) 3.16 2.53 2.78 2.55 2.87 0.40", "O 130 (InGaZn2) 3.34 -2.42 -2.54 -2.31 -2.78 0.49", "In 3 (5 O) 3.42 -276 -266 -264 -283 0.64", "O 145 (InGa2) 3.45 -5.05 -5.02 -4.73 -5.20 0.89", "O 147 (InGa2) 3.53 5.00 4.99 4.55 5.20 0.32", "Zn 68 (4 O) 3.54 24.4 25.5 26.1 26.1 0.44", "O 157 (InGaZn) 3.67 5.00 5.06 4.68 5.25 0.29", "O 131 (InGa2) 3.95 5.37 5.62 5.35 5.81 0.46", "In 7 (5 O) 3.99 -180 192 188 203 0.81"]}, "run_times": ["r²SCAN ground state, with core levels and field gradients, in VASP, 2 runs (167 to 168 atoms): 546 to 820 s each on 16 vCPUs (AMD EPYC, Intel Xeon).", "LAK ground state, with core levels and field gradients, in VASP (167 atoms): 1,024 s on 16 vCPUs (AMD EPYC).", "HSE06 ground state, with core levels and field gradients, in VASP (167 atoms): 3,335 s on 16 vCPUs (AMD EPYC)."]}